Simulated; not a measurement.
{"formula": "Cs2Rb3NaCl6", "space_group": "C2/m", "property": "orbital make-up of the electronic states", "method": {"name": "r²SCAN+rVV10, with Löwdin's projections of the states", "program": "our DFT code", "known_error": "In our tests on 61 crystals, our DFT code and VASP agreed within 0.05 eV on a centre and 1 point on a share nine times in ten, but another choice of orbitals often changes a share by 10 to 60% of itself, and typically moves a centre by 0.1 eV, or by 0.3 for an early metal's d and 0.7 for a metal's p."}, "notes": ["Our DFT code projects the states on free atoms' orbitals, made orthogonal by Löwdin's method, and our own script averages over energy, so counts and shares are approximate.", "A shell's centre is the mean energy of the middle 80% of its filled states, over all its element's atoms, and its marks are the means around their 10% and 90% points. Its count includes its share of the bonds, so a formally empty shell has one too.", "Energies are from the valence-band top, and states are counted down to −17 eV. A shell may have gaps between its marks, so its centre is a mean and needn't be a level. Weight in a distant band can pull a mark far out, and the centre too.", "The shares of the highest filled and the lowest empty state are means over any states that are degenerate with them. Those within 0.3 eV can differ, since a flatter band nearby can outweigh that state.", "The empty d shell of Cs isn't projected on, so the other atoms' shares take in part of that weight.", "These states are calculated without spin–orbit coupling, which would split Cs 5p and Rb 4p.", "The remaining notes are on the crystal's structure and ground state.", "The gap of a halide in r²SCAN+rVV10 is typically 25 to 35% too narrow, by our tests."], "caution": "Some of these results are doubtful; see the notes after them.", "values": {"filled_shells": {"Cs 5p": {"electrons_per_atom": 6.0, "centre_eV": -5.77, "lower_mark_eV": -5.9, "upper_mark_eV": -5.4}, "Rb 4p": {"electrons_per_atom": 6.0, "centre_eV": -8.37, "lower_mark_eV": -8.5, "upper_mark_eV": -8.3}, "Cl 3p": {"electrons_per_atom": 5.8, "centre_eV": -0.4, "lower_mark_eV": -0.8, "upper_mark_eV": -0.1}}, "shares_within_0.3_eV_of_the_valence_band_top_percent": {"Cl 3p": 96, "the rest": 4}, "shares_within_0.3_eV_of_the_conduction_band_bottom_percent": {"Cl 3p": 2, "the rest": 98}, "shares_of_the_highest_filled_state_percent": {"Cl 3p": 96, "the rest": 4}, "shares_of_the_lowest_empty_state_percent": {"the rest": 100}}, "structure": {"cell": {"a": 8.097, "b": 13.948, "c": 7.908, "beta": 110.02}, "sites": [["Cs", "4g", 0, 0.1654, 0], ["Rb", "2c", 0, 0, 0.5], ["Rb", "4h", 0, 0.3283, 0.5], ["Na", "2b", 0, 0.5, 0], ["Cl", "4i", 0.289, 0, 0.2412], ["Cl", "8j", 0.2329, 0.3492, 0.247]], "relaxed_in": "r²SCAN+rVV10", "starting_structure": "a calculated one from the Alexandria database"}, "ground_state": {"method": "r²SCAN+rVV10", "program": "our DFT code", "energy_above_hull_meV_per_atom": 56, "magnetic_order": "none"}, "notes_on_the_results": {"notes": ["The highest energy at which Cs 5p holds most of the states is −5.62 eV, and the next band begins 4.50 eV above that. The highest energy at which Rb 4p holds most of the states is −8.27 eV, and the next band begins 2.35 eV above that.", "The rest of the states lies in shells that aren't named, such as most elements' outer s, or in no orbital, as between the atoms. At the conduction-band bottom it is so large that the named shells are a poor description. Most metals' empty p shells aren't projected on, so their neighbours' counts and shares take in part of that weight."]}, "run_times": {"this_property": ["Our DFT code, r²SCAN+rVV10 single point with density of states (12 atoms, 4×4×4 k-mesh, 648-point k-mesh for the density of states): 60 s on 16 vCPUs (Intel Xeon)."]}}